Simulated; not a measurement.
{"formula": "LuPS4", "space_group": "P2_1/c", "property": "infrared spectrum", "method": {"name": "r²SCAN+rVV10, from the harmonic vibrations at Γ and the Born charges, with the response to a field in r²SCAN", "program": "dft", "known_error": "In our tests of r²SCAN on 200 measured infrared and Raman lines of 41 crystals, half of the frequencies were within 1.6% and nine in ten within 7%, soft ones worst, but no intensity was compared with a measurement."}, "notes": ["By symmetry, the optical modes are 18Ag + 18Bg, seen in Raman spectra alone; and 17Au + 16Bu, seen in infrared spectra alone.", "Only a few kinds of bond are examined in naming a mode's motion, so it may also stretch others.", "The lines are at their harmonic, transverse frequencies. Stability away from Γ wasn't calculated. Intensities are areas, averaged over directions and for a mole of the formula as it's written. A relative one has the largest as 100, and is null where symmetry forbids the line. Brackets give the direction of the field that is absorbed. Only the main shares of the kinetic energy are given.", "The remaining notes are on the crystal's structure and ground state.", "The gap in r²SCAN+rVV10 is typically 20 to 30% too narrow, by our tests."], "values": {"infrared_active_lines": 33, "strongest_line_cm-1": 606, "its_intensity_km_per_mol": 497, "total_intensity_km_per_mol": 1737, "highest_polar_longitudinal_frequency_cm-1": 639, "lines": [{"frequency_cm-1": 51, "symmetry": "Ag", "relative_intensity": null, "raman_active": true, "kinetic_energy": "Lu 77%, S 19%"}, {"frequency_cm-1": 53, "symmetry": "Au (∥ b)", "relative_intensity": 0, "raman_active": false, "kinetic_energy": "Lu 66%, S 28%"}, {"frequency_cm-1": 56, "symmetry": "Bg", "relative_intensity": null, "raman_active": true, "kinetic_energy": "Lu 68%, S 29%"}, {"frequency_cm-1": 58, "symmetry": "Bu (⊥ b)", "relative_intensity": 0, "raman_active": false, "kinetic_energy": "S 51%, Lu 39%"}, {"frequency_cm-1": 77, "symmetry": "Ag", "relative_intensity": null, "raman_active": true, "kinetic_energy": "Lu 89%"}, {"frequency_cm-1": 81, "symmetry": "Ag", "relative_intensity": null, "raman_active": true, "kinetic_energy": "Lu 66%, S 27%"}, {"frequency_cm-1": 82, "symmetry": "Bg", "relative_intensity": null, "raman_active": true, "kinetic_energy": "Lu 80%, S 17%"}, {"frequency_cm-1": 86, "symmetry": "Au (∥ b)", "relative_intensity": 2, "raman_active": false, "kinetic_energy": "Lu 76%, S 22%"}, {"frequency_cm-1": 92, "symmetry": "Ag", "relative_intensity": null, "raman_active": true, "kinetic_energy": "S 84%"}, {"frequency_cm-1": 93, "symmetry": "Bg", "relative_intensity": null, "raman_active": true, "kinetic_energy": "Lu 75%, S 19%"}, {"frequency_cm-1": 96, "symmetry": "Au (∥ b)", "relative_intensity": 4, "raman_active": false, "kinetic_energy": "S 70%, Lu 26%"}, {"frequency_cm-1": 103, "symmetry": "Bu (⊥ b)", "relative_intensity": 0, "raman_active": false, "kinetic_energy": "Lu 53%, S 42%"}, {"frequency_cm-1": 107, "symmetry": "Bg", "relative_intensity": null, "raman_active": true, "kinetic_energy": "S 77%, Lu 16%"}, {"frequency_cm-1": 136, "symmetry": "Ag", "relative_intensity": null, "raman_active": true, "kinetic_energy": "S 67%, P 29%", "motion": "shifts PS₄ groups"}, {"frequency_cm-1": 138, "symmetry": "Bu (⊥ b)", "relative_intensity": 2, "raman_active": false, "kinetic_energy": "S 80%"}, {"frequency_cm-1": 140, "symmetry": "Au (∥ b)", "relative_intensity": 3, "raman_active": false, "kinetic_energy": "S 80%", "motion": "turns PS₄ groups"}, {"frequency_cm-1": 144, "symmetry": "Bg", "relative_intensity": null, "raman_active": true, "kinetic_energy": "S 60%, P 20%, Lu 20%", "motion": "shifts PS₄ groups"}, {"frequency_cm-1": 144, "symmetry": "Bu (⊥ b)", "relative_intensity": 10, "raman_active": false, "kinetic_energy": "S 54%, Lu 30%, P 17%"}, {"frequency_cm-1": 147, "symmetry": "Au (∥ b)", "relative_intensity": 0, "raman_active": false, "kinetic_energy": "S 47%, Lu 31%, P 22%"}, {"frequency_cm-1": 151, "symmetry": "Bg", "relative_intensity": null, "raman_active": true, "kinetic_energy": "S 72%, P 24%"}, {"frequency_cm-1": 154, "symmetry": "Ag", "relative_intensity": null, "raman_active": true, "kinetic_energy": "S 70%, P 23%", "motion": "stretches Lu–S"}, {"frequency_cm-1": 154, "symmetry": "Bg", "relative_intensity": null, "raman_active": true, "kinetic_energy": "S 78%, P 20%", "motion": "shifts PS₄ groups"}, {"frequency_cm-1": 156, "symmetry": "Bu (⊥ b)", "relative_intensity": 28, "raman_active": false, "kinetic_energy": "S 43%, Lu 43%", "motion": "stretches Lu–S"}, {"frequency_cm-1": 156, "symmetry": "Au (∥ b)", "relative_intensity": 5, "raman_active": false, "kinetic_energy": "S 68%, P 24%", "motion": "shifts PS₄ groups"}, {"frequency_cm-1": 166, "symmetry": "Bu (⊥ b)", "relative_intensity": 1, "raman_active": false, "kinetic_energy": "S 91%", "motion": "turns PS₄ groups"}, {"frequency_cm-1": 166, "symmetry": "Ag", "relative_intensity": null, "raman_active": true, "kinetic_energy": "S 62%, Lu 21%, P 17%", "motion": "shifts PS₄ groups"}, {"frequency_cm-1": 177, "symmetry": "Au (∥ b)", "relative_intensity": 11, "raman_active": false, "kinetic_energy": "S 79%", "motion": "stretches Lu–S"}, {"frequency_cm-1": 178, "symmetry": "Bg", "relative_intensity": null, "raman_active": true, "kinetic_energy": "S 91%", "motion": "turns PS₄ groups"}, {"frequency_cm-1": 180, "symmetry": "Ag", "relative_intensity": null, "raman_active": true, "kinetic_energy": "S 86%", "motion": "turns PS₄ groups"}, {"frequency_cm-1": 193, "symmetry": "Bu (⊥ b)", "relative_intensity": 4, "raman_active": false, "kinetic_energy": "S 98%", "motion": "turns PS₄ groups"}, {"frequency_cm-1": 195, "symmetry": "Au (∥ b)", "relative_intensity": 3, "raman_active": false, "kinetic_energy": "S 99%", "motion": "bends PS₄ groups"}, {"frequency_cm-1": 206, "symmetry": "Au (∥ b)", "relative_intensity": 0, "raman_active": false, "kinetic_energy": "S 92%", "motion": "turns PS₄ groups"}, {"frequency_cm-1": 208, "symmetry": "Ag", "relative_intensity": null, "raman_active": true, "kinetic_energy": "S 98%", "motion": "bends PS₄ groups"}, {"frequency_cm-1": 216, "symmetry": "Ag", "relative_intensity": null, "raman_active": true, "kinetic_energy": "S 96%", "motion": "turns PS₄ groups"}, {"frequency_cm-1": 218, "symmetry": "Bg", "relative_intensity": null, "raman_active": true, "kinetic_energy": "S 81%, Lu 18%", "motion": "turns PS₄ groups"}, {"frequency_cm-1": 233, "symmetry": "Bu (⊥ b)", "relative_intensity": 1, "raman_active": false, "kinetic_energy": "S 94%", "motion": "bends PS₄ groups"}, {"frequency_cm-1": 245, "symmetry": "Bg", "relative_intensity": null, "raman_active": true, "kinetic_energy": "S 96%", "motion": "bends PS₄ groups"}, {"frequency_cm-1": 251, "symmetry": "Bu (⊥ b)", "relative_intensity": 0, "raman_active": false, "kinetic_energy": "S 87%", "motion": "bends PS₄ groups"}, {"frequency_cm-1": 255, "symmetry": "Au (∥ b)", "relative_intensity": 11, "raman_active": false, "kinetic_energy": "S 85%", "motion": "bends PS₄ groups"}, {"frequency_cm-1": 262, "symmetry": "Bg", "relative_intensity": null, "raman_active": true, "kinetic_energy": "S 92%", "motion": "bends PS₄ groups"}, {"frequency_cm-1": 265, "symmetry": "Bg", "relative_intensity": null, "raman_active": true, "kinetic_energy": "S 91%", "motion": "bends PS₄ groups"}, {"frequency_cm-1": 265, "symmetry": "Ag", "relative_intensity": null, "raman_active": true, "kinetic_energy": "S 90%", "motion": "bends PS₄ groups"}, {"frequency_cm-1": 269, "symmetry": "Ag", "relative_intensity": null, "raman_active": true, "kinetic_energy": "S 95%", "motion": "bends PS₄ groups"}, {"frequency_cm-1": 271, "symmetry": "Au (∥ b)", "relative_intensity": 0, "raman_active": false, "kinetic_energy": "S 94%", "motion": "bends PS₄ groups"}, {"frequency_cm-1": 284, "symmetry": "Bu (⊥ b)", "relative_intensity": 2, "raman_active": false, "kinetic_energy": "S 98%", "motion": "bends PS₄ groups"}, {"frequency_cm-1": 286, "symmetry": "Bg", "relative_intensity": null, "raman_active": true, "kinetic_energy": "S 91%", "motion": "bends PS₄ groups"}, {"frequency_cm-1": 287, "symmetry": "Bu (⊥ b)", "relative_intensity": 18, "raman_active": false, "kinetic_energy": "S 87%", "motion": "bends PS₄ groups"}, {"frequency_cm-1": 288, "symmetry": "Ag", "relative_intensity": null, "raman_active": true, "kinetic_energy": "S 91%", "motion": "bends PS₄ groups"}, {"frequency_cm-1": 295, "symmetry": "Au (∥ b)", "relative_intensity": 0, "raman_active": false, "kinetic_energy": "S 94%", "motion": "bends PS₄ groups"}, {"frequency_cm-1": 314, "symmetry": "Ag", "relative_intensity": null, "raman_active": true, "kinetic_energy": "S 91%", "motion": "bends PS₄ groups"}, {"frequency_cm-1": 316, "symmetry": "Au (∥ b)", "relative_intensity": 0, "raman_active": false, "kinetic_energy": "S 87%", "motion": "bends PS₄ groups"}, {"frequency_cm-1": 317, "symmetry": "Bu (⊥ b)", "relative_intensity": 18, "raman_active": false, "kinetic_energy": "S 86%", "motion": "bends PS₄ groups"}, {"frequency_cm-1": 321, "symmetry": "Bg", "relative_intensity": null, "raman_active": true, "kinetic_energy": "S 91%", "motion": "bends PS₄ groups"}, {"frequency_cm-1": 422, "symmetry": "Bg", "relative_intensity": null, "raman_active": true, "kinetic_energy": "S 99%", "motion": "stretches P–S symmetrically"}, {"frequency_cm-1": 423, "symmetry": "Ag", "relative_intensity": null, "raman_active": true, "kinetic_energy": "S 99%", "motion": "stretches P–S symmetrically"}, {"frequency_cm-1": 424, "symmetry": "Au (∥ b)", "relative_intensity": 0, "raman_active": false, "kinetic_energy": "S 99%", "motion": "stretches P–S symmetrically"}, {"frequency_cm-1": 426, "symmetry": "Bu (⊥ b)", "relative_intensity": 1, "raman_active": false, "kinetic_energy": "S 99%", "motion": "stretches P–S symmetrically"}, {"frequency_cm-1": 525, "symmetry": "Au (∥ b)", "relative_intensity": 77, "raman_active": false, "kinetic_energy": "P 60%, S 40%", "motion": "stretches P–S antisymmetrically"}, {"frequency_cm-1": 527, "symmetry": "Ag", "relative_intensity": null, "raman_active": true, "kinetic_energy": "P 61%, S 39%", "motion": "stretches P–S antisymmetrically"}, {"frequency_cm-1": 535, "symmetry": "Bg", "relative_intensity": null, "raman_active": true, "kinetic_energy": "P 61%, S 39%", "motion": "stretches P–S antisymmetrically"}, {"frequency_cm-1": 535, "symmetry": "Bu (⊥ b)", "relative_intensity": 0, "raman_active": false, "kinetic_energy": "P 62%, S 38%", "motion": "stretches P–S antisymmetrically"}, {"frequency_cm-1": 542, "symmetry": "Au (∥ b)", "relative_intensity": 0, "raman_active": false, "kinetic_energy": "P 60%, S 39%", "motion": "stretches P–S antisymmetrically"}, {"frequency_cm-1": 549, "symmetry": "Ag", "relative_intensity": null, "raman_active": true, "kinetic_energy": "P 61%, S 39%", "motion": "stretches P–S antisymmetrically"}, {"frequency_cm-1": 550, "symmetry": "Bu (⊥ b)", "relative_intensity": 45, "raman_active": false, "kinetic_energy": "P 61%, S 39%", "motion": "stretches P–S antisymmetrically"}, {"frequency_cm-1": 553, "symmetry": "Bg", "relative_intensity": null, "raman_active": true, "kinetic_energy": "P 62%, S 38%", "motion": "stretches P–S antisymmetrically"}, {"frequency_cm-1": 604, "symmetry": "Bg", "relative_intensity": null, "raman_active": true, "kinetic_energy": "P 61%, S 38%", "motion": "stretches P–S antisymmetrically"}, {"frequency_cm-1": 606, "symmetry": "Bu (⊥ b)", "relative_intensity": 100, "raman_active": false, "kinetic_energy": "P 63%, S 37%", "motion": "stretches P–S antisymmetrically"}, {"frequency_cm-1": 609, "symmetry": "Ag", "relative_intensity": null, "raman_active": true, "kinetic_energy": "P 62%, S 37%", "motion": "stretches P–S antisymmetrically"}, {"frequency_cm-1": 639, "symmetry": "Au (∥ b)", "relative_intensity": 0, "raman_active": false, "kinetic_energy": "P 63%, S 37%", "motion": "stretches P–S antisymmetrically"}]}, "structure": {"cell": {"a": 8.128, "b": 6.43, "c": 12.464, "beta": 122.48}, "sites": [["Lu", "4e", 0.0608, 0.1761, 0.1662], ["P", "4e", 0.2009, 0.2272, 0.4661], ["S", "4e", 0.0871, 0.7332, 0.5894], ["S", "4e", 0.2346, 0.5439, 0.8917], ["S", "4e", 0.2547, 0.0522, 0.8696], ["S", "4e", 0.3738, 0.2458, 0.6556]], "relaxed_in": "r²SCAN+rVV10", "starting_structure": "a measured one from the Crystallography Open Database"}, "ground_state": {"method": "r²SCAN+rVV10", "program": "dft", "energy_above_hull_meV_per_atom": 0, "magnetic_order": "none"}, "notes_on_the_results": {"notes": ["The Born charges, as means over directions and each element's atoms, are 3.21 for Lu, 2.51 for P and −1.43 for S. A line's dipole needn't follow from the mean Born charges, since their principal values run from 1.99 to 4.20 for Lu, from 1.47 to 3.53 for P and from −2.36 to −0.56 for S."]}, "run_times": {"this_property": ["r²SCAN+rVV10 finite-difference Γ-point phonons with their ground state (24 atoms, 36 k-points): 9.8 min on 16 vCPUs (Intel Xeon).", "r²SCAN DFPT permittivity and Born charges with their ground state (24 atoms, 36 k-points, further k-points of its own for the field's response): 66 s on 16 vCPUs (AMD EPYC).", "Together these used 2.9 vCPU-hours."]}}